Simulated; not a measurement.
{"formula": "Er2Nb3Ge4", "space_group": "Pnma", "property": "electric field gradients and quadrupole couplings", "method": {"name": "r²SCAN", "program": "our DFT code", "known_error": "In our tests on 74 crystals, 83 quadrupole couplings of various elements lay typically 10% from the measured ones, and within 25% four times in five, though small ones can be far off."}, "notes": ["The gradients are for atoms at rest. Vzz is the tensor's principal value of largest size. A coupling is the size of eQVzz/h, for the isotope's tabulated quadrupole moment Q (Stone, IAEA, INDC(NDS)-0833, 2021). A site's number counts its element's sites in the structure's order.", "In our tests on five metals of lanthanides with 4f in the core, each relaxed in both codes, our DFT code's and VASP's gradients at atoms other than the lanthanide and Pt differed by up to a quarter, and small ones and their asymmetries by more.", "Any hyperfine field from the 4f moments of Er is left out.", "The remaining notes are on the crystal's structure and ground state.", "Er is calculated as trivalent, with its 4f electrons held in the core, so their moment and levels are left out. Its PAW file is pslibrary's, regenerated with an added f projector that was set by agreement with VASP."], "caution": "Some of these results are doubtful; see the notes after them.", "values": {"sites": {"Er": {"Vzz_1e21_V_per_m2": null}, "Nb1": {"Vzz_1e21_V_per_m2": -2.71, "asymmetry": 0.56, "Vzz_axis": "at 12° to its shortest bond (to Ge)", "isotope": "93Nb", "quadrupole_coupling_size_MHz": 20.9, "highest_NQR_line_MHz": 3.4}, "Nb2": {"Vzz_1e21_V_per_m2": 4.16, "asymmetry": 0.71, "Vzz_axis": "at 49° to its shortest bond (to Ge)", "isotope": "93Nb", "quadrupole_coupling_size_MHz": 32.2, "highest_NQR_line_MHz": 5.14}, "Ge1": {"Vzz_1e21_V_per_m2": 6.75, "asymmetry": 0.12, "isotope": "73Ge", "quadrupole_coupling_size_MHz": 32.0, "highest_NQR_line_MHz": 5.33}, "Ge2": {"Vzz_1e21_V_per_m2": 10.1, "asymmetry": 0.24, "isotope": "73Ge", "quadrupole_coupling_size_MHz": 48.1, "highest_NQR_line_MHz": 7.97}, "Ge3": {"Vzz_1e21_V_per_m2": 7.8, "asymmetry": 0.82, "isotope": "73Ge", "quadrupole_coupling_size_MHz": 37.0, "highest_NQR_line_MHz": 5.81}}}, "structure": {"cell": {"a": 6.953, "b": 13.471, "c": 7.136}, "sites": [["Er", "8d", 0.0037, 0.0953, 0.1749], ["Nb", "4c", 0.1655, 0.25, 0.5127], ["Nb", "8d", 0.1586, 0.6267, 0.3279], ["Ge", "4c", 0.0412, 0.25, 0.8807], ["Ge", "4c", 0.3055, 0.25, 0.1383], ["Ge", "8d", 0.1759, 0.041, 0.5379]], "relaxed_in": "r²SCAN", "starting_structure": "a calculated one from the Materials Project"}, "ground_state": {"method": "r²SCAN", "program": "our DFT code", "energy_above_hull_meV_per_atom": 0, "magnetic_order_without_4f_moments": "none"}, "notes_on_the_results": {"notes": ["In 10²¹ V/m², Vzz comes out as −4.61 (asymmetry 0.26) at Er. That isn't given as a value, since the 4f electrons are frozen as a round shell, which leaves out their own gradient.", "By Löwdin's projections, Nb1's d orbitals hold 4.35 electrons, and dxy + dx²−y² − (dxz + dyz)/2 − dz² is −0.03, with z along the axis of Vzz; Nb2's d orbitals hold 4.36 electrons, and dxy + dx²−y² − (dxz + dyz)/2 − dz² is +0.03, with z along the axis of Vzz. These counts move charge from anions to cations, so they compare only between sites with like neighbours, and to about 0.03 electron. A positive imbalance makes Vzz more positive, but uneven p orbitals, which aren't counted, often outweigh it.", "At Ge1, Ge2 and Ge3, a coarser mesh of k-points may change the gradient by up to a quarter, or by 0.04 × 10²¹ V/m² where it is small.", "Where the asymmetry is near 1, Vzz's sign and axis say little."]}, "run_times": {"this_property": ["Our DFT code, r²SCAN single point with electric field gradients, 2 runs (36 atoms): 85 s (72 k-points) and 1.8 min (180 k-points) on 16 vCPUs (Intel Xeon).", "Our DFT code, r²SCAN single point (36 atoms, 144 k-points): 2.1 min on 16 vCPUs (Intel Xeon).", "Together these used 85 vCPU-minutes."]}}